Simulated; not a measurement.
{"formula": "ScMg4Pt5", "space_group": "P4/mmm", "property": "plasma frequency and Fermi velocity", "method": {"name": "r²SCAN", "program": "The DFT code and BoltzTraP2 26.3.1", "known_error": "In our tests on 28 metals, its plasma frequencies missed the measured ones by 13% in the median and were mostly too high, most of all in the magnets Fe and FeSn, at 1.7 and 2.6 times the measured."}, "notes": ["BoltzTraP2 interpolated the bands from 795 irreducible k-points. The sums over the Fermi surface are at 300 K, without spin–orbit coupling. The plasma frequency is Drude's, unscreened. All electrons are taken to have one mean free path λ, which isn't calculated. Correlations that make electrons heavier are left out."], "structure": {"cell": {"a": 3.269, "c": 14.944}, "sites": [["Sc", "1a", 0, 0, 0], ["Mg", "2g", 0, 0, 0.2064], ["Mg", "2g", 0, 0, 0.4018], ["Pt", "1d", 0.5, 0.5, 0.5], ["Pt", "2h", 0.5, 0.5, 0.1031], ["Pt", "2h", 0.5, 0.5, 0.3021]], "relaxed_in": "r²SCAN", "starting_structure": "a calculated one from the Alexandria database"}, "values": {"plasma_frequency_eV": 6.01, "rms_fermi_velocity_1e5_m_per_s": 8.94, "resistivity_times_mean_free_path_1e-16_ohm_m2": 12.7, "lowest_plasma_frequency_eV": 4.76, "highest_plasma_frequency_eV": 6.55, "resistivity_times_mean_free_path_along_best_axis_1e-16_ohm_m2": 10.9, "resistivity_times_mean_free_path_along_worst_axis_1e-16_ohm_m2": 19.3}, "ground_state": {"method": "r²SCAN", "program": "dft", "energy_above_hull_meV_per_atom": 15, "magnetic_order": "none"}, "notes_on_the_results": {"notes": ["The plasma frequency is 6.55 eV in the ab plane and 4.76 along c, with a root mean square of 6.01. On their own k-mesh, these sums have 0.28 states per eV and atom at the Fermi level.", "The resistivity times λ is 10.9 × 10⁻¹⁶ Ω m² in the ab plane and 19.3 along c, with a harmonic mean of 12.7."]}, "run_times": {"this_property": ["r²SCAN single point with band energies (10 atoms, 288 k-points, bands at 63 k-points): 13 s on 4 vCPUs (AMD EPYC).", "r²SCAN single point with band energies, 6 runs (10 atoms, 288 k-points): from 8 s (bands at 128 k-points) to 18 s (bands at 320 k-points) on 16 vCPUs (AMD EPYC), summing to 84 s.", "BoltzTraP2, band interpolation and Boltzmann transport, 4 runs (10 atoms, 7 bands): from 17 s (128 irreducible k-points) to 21 s (795 irreducible k-points) on 4 vCPUs (AMD EPYC), summing to 74 s.", "Together these used 28 vCPU-minutes."]}}